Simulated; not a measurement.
{"formula": "Bi2O2S", "space_group": "Pnnm", "property": "pair of antisites", "of": {"defect": "O and S on each other's sites", "charge": 0}, "method": {"name": "r²SCAN supercell, relaxed in a fixed cell", "program": "dft", "known_error": "It wasn't checked against measurement; in seven tests a larger cell changed it by up to 0.34 eV, and may change it by more where the two atoms aren't neighbours or leave their sites."}, "notes": ["Two nearby atoms of unlike elements, from among O and S, were exchanged in a supercell of 80 atoms that repeats every 11.0 Å, and all atoms were relaxed in the fixed cell.", "Only the neutral defect was calculated, though in a crystal with a gap a charged one may cost less.", "The values leave out spin–orbit coupling.", "The remaining notes are on the crystal's structure and ground state.", "Without spin–orbit coupling, the gap in r²SCAN of a compound of Pb, Bi or Po can be far wider than the real one, as it is in PbTe and Bi₂Te₃.", "With spin–orbit coupling a gap in r²SCAN is usually too narrow, so it needn't be nearer the real one than the gap without."], "values": {"energy_to_exchange_two_nearby_atoms_eV": 2.59}, "structure": {"cell": {"a": 3.92, "b": 11.965, "c": 3.849}, "sites": [["Bi", "4g", 0.1111, 0.3556, 0], ["O", "4g", 0.4232, 0.7486, 0], ["S", "2a", 0, 0, 0]], "relaxed_in": "r²SCAN", "starting_structure": "a calculated one from the Materials Project"}, "ground_state": {"method": "r²SCAN", "program": "dft", "energy_above_hull_meV_per_atom": 0, "magnetic_order": "none"}, "notes_on_the_results": {"notes": ["The cheapest pair is O–S (3.56 Å), whose exchange takes 2.59 eV.", "The mean distance to the atoms that were nearest to each site goes from 2.32 to 2.63 Å with S on O's site and from 3.00 to 3.01 Å with O on S's site. The distances that shorten by 0.4 Å or more, to under 3.6 Å, are 2 Bi–O from 3.00 to 2.18 Å, 1 Bi–S from 3.53 to 2.83 Å, 1 Bi–Bi from 3.85 to 3.39 Å, 1 O–O from 3.44 to 2.73 Å and 2 O–O from 3.56 to 2.98 Å. Besides, 1 Bi and 1 O move by 0.7 to 0.8 Å.", "The crystal's gap in r²SCAN is 1.23 eV, and the swap leaves no level deep in it, and no free electrons or holes.", "A learned potential (PET-OMat) gave DFT its first guesses. It also pushed the atoms around this pair to look for other minima, and the lowest that it reached in that way led DFT to a higher form. Also relaxed: O–S (3.76 Å) from its first guess, 0.11 eV higher; O–S (3.44 Å), 0.19 eV higher; O–S (3.76 Å) from a pushed guess, 0.21 eV higher; O–S (3.56 Å) from a pushed guess, 0.27 eV higher. The relaxation kept any symmetry that the pair has, which may be all that stops its atoms from going back."]}, "run_times": {"this_property": ["The learned potential PET-OMat, relaxations of a supercell with an antisite pair (80 atoms, 3 defect positions): 56 s on 16 vCPUs (AMD EPYC).", "r²SCAN relaxation in a fixed cell, 7 runs (80 atoms, 4 k-points): from 1.8 min (8 steps) to 8.0 min (15 steps) on 16 vCPUs (AMD EPYC), summing to 25 min.", "r²SCAN single point, 14 runs (80 atoms): from 47 s (4 k-points, spin-polarised) to 2.7 min (16 k-points) on 16 vCPUs (AMD EPYC), summing to 21 min.", "r²SCAN single point (10 atoms, 128 k-points): 4 s on 4 vCPUs (AMD EPYC).", "Together these used 12 vCPU-hours.", "Its runs, timed or not, include those on the perfect crystal."]}}